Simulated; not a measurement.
{"formula": "AgAsS3", "space_group": "Pnma", "property": "spin–orbit splittings at the band edges", "method": {"name": "r²SCAN with spin–orbit coupling", "program": "dft", "known_error": "In our tests on 11 semiconductors with no atom heavier than tellurium, r²SCAN's split-off energies were typically 5% under the measured ones (in Carrier and Wei, arXiv:cond-mat/0403409), while its gaps are usually too narrow, and its spin splittings have had only one test against measurement (Sakano et al., arXiv:1205.3005)."}, "notes": ["The bands, and so the gap, were made self-consistent with spin–orbit coupling, with no atom moved.", "The crystal has an inversion, which with time reversal keeps every level twofold, so no band's spins are split.", "Coordinates of k are in the reciprocal axes of the conventional cell.", "The remaining notes are on the crystal's structure and ground state.", "r²SCAN+rVV10 puts Cu's and Ag's filled d levels too high, so such a compound's gap is typically 0.6 to 1.1 eV too narrow, and can close."], "caution": "The crystal's structure or ground state is in some doubt; see the notes after the results.", "values": {"r²SCAN_gap_without_the_coupling_eV": 1.38, "r²SCAN_gap_with_the_coupling_eV": 1.37, "valence_top_at": "near k = (0, 0, 0.29)", "conduction_bottom_at": "near k = (0, 0.1, 0.19)", "valence_spin_splitting_meV": 0, "valence_spin_splitting_coefficient_α_eV_Å": 0, "conduction_spin_splitting_meV": 0, "conduction_spin_splitting_coefficient_α_eV_Å": 0}, "structure": {"cell": {"a": 11.122, "b": 6.992, "c": 6.248}, "sites": [["Ag", "4a", 0, 0, 0], ["As", "4c", 0.1878, 0.25, 0.4345], ["S", "4c", 0.1427, 0.25, 0.0878], ["S", "8d", 0.0874, 0.5112, 0.5598]], "relaxed_in": "r²SCAN+rVV10", "starting_structure": "a calculated one from the Alexandria database"}, "ground_state": {"method": "r²SCAN+rVV10", "program": "dft", "energy_above_hull_meV_per_atom": 133, "magnetic_order": "none"}, "notes_on_the_results": {"notes": ["Without the coupling, neither edge is a threefold level that lies clear of the other bands, so no split-off energy is given.", "The remaining notes are on the crystal's structure and ground state.", "Another structure of this formula, one built by analogy in space group C2/m, lies 30 meV per atom below the crystal."]}, "run_times": {"this_property": ["r²SCAN single point, 2 runs (20 atoms): 16 s (24 k-points) and 22 s (90 k-points) on 4 vCPUs (AMD EPYC).", "r²SCAN single point with band energies, 3 runs (20 atoms, 24 k-points): from 10 s (bands at 27 k-points) to 14 s (bands at 57 k-points) on 16 vCPUs (AMD EPYC), summing to 35 s.", "r²SCAN+SOC single point with band energies (20 atoms, 24 k-points, with a search for the band edges over many further k-points): 31 s on 16 vCPUs (AMD EPYC).", "Together these used 20 vCPU-minutes."]}}